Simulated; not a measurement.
{"formula": "Ra2GdAmO6", "space_group": "Fm-3m", "property": "refractive index and optical absorption", "method": {"name": "r²SCAN by independent particles, moved to HSE06's gap, without excitons, local fields, phonons or spin–orbit coupling", "program": "dft", "known_error": "We have no test on magnets, and in our tests on 54 other crystals with direct gaps over 1.2 eV, it missed the refractive index measured below the gap by 3% on average."}, "notes": ["Spin–orbit coupling, which is left out, splits a partly filled f shell, and may change the gap and this spectrum markedly.", "The onsets share the error of HSE06's gap. We have no test on such magnets, and in our tests on four magnetic dioxides of actinides HSE06 missed the measured gap by 0.3 eV on average.", "The remaining notes are on the crystal's structure and ground state.", "Nearly all the compounds of Am and Ra from which the hull is built are copies of like elements' compounds, so a missing competing phase is likelier than usual.", "A partly filled 5f shell has several states in r²SCAN, and a calculation can end in one that is up to 0.1 eV per atom above the lowest, with another gap and another ranking of the magnetic orders. In our tests against measurement, r²SCAN bound trivalent americium too weakly, by about 0.8 eV for each Am atom, and tetravalent by 0.4. So it can make americium divalent where it really isn't.", "r²SCAN puts the filled 5f levels of americium too high and the empty ones too low, so the real gap may be much wider than r²SCAN's, as it was by 1.5 to 2 eV in our tests of three dioxides.", "With spin–orbit coupling a gap in r²SCAN is usually too narrow, so it needn't be nearer the real one than the gap without.", "r²SCAN can choose the wrong magnetic order, or give one to a crystal that really has none."], "caution": "Some of these results are doubtful; see the notes after them.", "structure": {"cell": {"a": 8.803}, "sites": [["Ra", "8c", 0.25, 0.25, 0.25], ["Gd", "4a", 0, 0, 0], ["Am", "4b", 0.5, 0.5, 0.5], ["O", "24e", 0.2579, 0, 0]], "relaxed_in": "r²SCAN", "starting_structure": "a guess, made by putting other elements into another crystal's structure, with its cell estimated from like compounds, by learned potentials and a fit to DFT's volumes"}, "values": {"refractive_index_at_long_wavelengths": 2.11, "electronic_permittivity": 4.47, "refractive_index_at_589_nm": 2.18, "abbe_number": 20, "onset_of_direct_absorption_at_1_per_μm_eV": 3.35, "onset_above_band_gap_eV": 0.09, "onset_of_direct_absorption_at_10_per_μm_eV": 4.11, "direct_absorption_at_589_nm_per_μm": 0, "efficiency_of_an_ideal_solar_cell_0.5_μm_thick_by_direct_absorption_percent": 1.2}, "ground_state": {"method": "r²SCAN", "program": "dft", "energy_above_hull_meV_per_atom": 0, "magnetic_order": "antiferromagnetic"}, "notes_on_the_results": {"notes": ["Every transition is moved up by 1.56 eV, which makes the least direct gap 3.29 eV, as in HSE06. The band gap in HSE06 is 3.26 eV, and without phonons nothing is absorbed between the two.", "The transition across r²SCAN's least direct gap is forbidden or nearly so: its Kane energy 2|p|²/m is under 0.01 eV. The first transition at that point whose mean Kane energy is 1 eV or more lies 2.99 eV higher.", "Some polarisation reaches 1 per μm at 3.34 eV, and at 3.44 eV all of them do, a spread of 0.09 eV.", "Up to 10 eV, the mean ε₂, smoothed by 0.1 eV, has 5 peaks, of which the lowest in energy and the most prominent are 0.45 at 3.5 eV, 4.1 at 4.2 eV, 6.0 at 6.4 eV and 5.6 at 9.5 eV.", "In a magnet one shift for all transitions is crude, and those within an ion's own shell, which colour many such crystals, are missing. Its magnetic order, with its orbitals, has less symmetry than the given structure, and so adds to any difference between polarisations. Domains, or warmth, would average that part out. With Am, spin–orbit coupling could lower the edge by anything from almost nothing to about 1.2 eV, and no value from this spectrum is corrected for that. If p, d or f levels of Am form a band edge, spin–orbit coupling mixes them, which can brighten a weak or forbidden transition, though not one that parity forbids, and can shrink the spread between polarisations. r²SCAN misplaces the f levels of Gd and Am, so the transitions from or to them are unreliable.", "The order of its spins splits polarisations that the given structure makes alike, so the spread of the onsets is unsure, and the birefringence may owe something to that order.", "The remaining notes are on the crystal's structure and ground state.", "The ground state's moments on americium are the spins alone, without the orbital moments that spin–orbit coupling brings. The real moments on americium, and their order, may be quite different, or they may vanish."]}, "run_times": {"this_property": ["HSE06 single point with band energies, 2 runs (20 atoms, 16 k-points, bands at 3 k-points, spin-polarised): 7.7 to 9.3 min each on 32 vCPUs (Intel Xeon).", "PBEsol+U single point, 2 runs (20 atoms, 16 k-points, spin-polarised): 23 to 25 s each on 4 vCPUs (Intel Xeon).", "PBEsol+U search for the lowest filling of the orbitals (20 atoms, 16 k-points, spin-polarised, light settings): 1.8 min on 4 vCPUs (Intel Xeon).", "r²SCAN single point with independent-particle optics, 2 runs (20 atoms, 108 k-points, spin-polarised): 36 s (1 k-point for the optics, 99 empty bands) and 11 min (137 empty bands, k·p interpolation between the k-points) on 16 vCPUs (Intel Xeon).", "Together these used 12 vCPU-hours."]}}